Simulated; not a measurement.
{"formula": "RbKHfO3", "space_group": "C2/c", "property": "electric field gradients and quadrupole couplings", "method": {"name": "r²SCAN", "program": "dft", "known_error": "In our tests on 74 crystals, 83 quadrupole couplings of various elements lay typically 10% from the measured ones, and within 25% four times in five, though small ones can be far off."}, "notes": ["The gradients are for atoms at rest. Vzz is the tensor's principal value of largest size. A coupling is the size of eQVzz/h, for the isotope's tabulated quadrupole moment Q (Stone, IAEA, INDC(NDS)-0833, 2021). A site's number counts its element's sites in the structure's order.", "Spin–orbit coupling is left out, which can move the gradients at and beside Hf. In our tests it moved some heavy elements' by next to nothing, and Bi's in Bi₂Se₃ by over half.", "The remaining notes are on the crystal's structure and ground state.", "The gap in r²SCAN is typically 20 to 30% too narrow, by our tests."], "caution": "Some of these results are doubtful; see the notes after them.", "structure": {"cell": {"a": 6.372, "b": 12.471, "c": 5.828, "beta": 97.12}, "sites": [["Rb", "4e", 0, 0.2557, 0.25], ["K", "4e", 0, 0.5858, 0.25], ["Hf", "4e", 0, 0.9485, 0.25], ["O", "4e", 0, 0.7944, 0.25], ["O", "8f", 0.2026, 0.023, 0.498]], "relaxed_in": "r²SCAN", "starting_structure": "a calculated one, made by putting other elements into a structure from the Materials Project or the Crystallography Open Database and relaxing it with the learned potential PET-OMat"}, "values": {"sites": {"Rb": {"Vzz_1e21_V_per_m2": 5.55, "asymmetry": 0.77, "isotope": "87Rb", "quadrupole_coupling_size_MHz": 17.9, "highest_NQR_line_MHz": 9.8}, "K": {"Vzz_1e21_V_per_m2": 2.46, "asymmetry": 0.37, "Vzz_axis": "at 90° to its shortest bond (to O)", "isotope": "39K", "quadrupole_coupling_size_MHz": 3.59, "highest_NQR_line_MHz": 1.84}, "Hf": {"Vzz_1e21_V_per_m2": -11.2, "asymmetry": 0.76, "isotope": "177Hf", "quadrupole_coupling_size_MHz": 910, "highest_NQR_line_MHz": 183}, "O1": {"Vzz_1e21_V_per_m2": -2.34, "asymmetry": 0.93, "isotope": "17O", "quadrupole_coupling_size_MHz": 1.45, "highest_NQR_line_MHz": 0.388}, "O2": {"Vzz_1e21_V_per_m2": -1.34, "asymmetry": 0.82, "isotope": "17O", "quadrupole_coupling_size_MHz": 0.829, "highest_NQR_line_MHz": 0.226}}}, "ground_state": {"method": "r²SCAN", "program": "dft", "energy_above_hull_meV_per_atom": 7, "magnetic_order": "none"}, "notes_on_the_results": {"notes": ["Where the asymmetry is near 1, Vzz's sign and axis say little."]}, "run_times": {"this_property": ["r²SCAN single point with electric field gradients (12 atoms, 192 k-points): 27 s on 4 vCPUs (Intel Xeon)."]}}